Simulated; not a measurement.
{"formula": "Zr6FeAl2", "space_group": "P-62m", "property": "surface energy and work function", "of": {"face": "(0 0 0 1)", "terminations": ["Zr3Fe, with Zr3Al2 at 1.67 Å beneath it as cut", "Zr3Al2, with Zr3Fe at 1.67 Å beneath it as cut"]}, "method": {"name": "r²SCAN on a slab", "program": "dft", "known_error": "In our r²SCAN tests on four faces of Fe and Ni, work functions were 0.25 to 1.0 eV too low, and Fe's mean surface energy matched measurement; other magnets' are untested."}, "notes": ["The slab was started in the crystal's magnetic order, and no other was tried at the face.", "The surface stress is rough: in our test on one face of a metal, it went from 0.8 to 1.9 N/m with the mesh and the thickness.", "The moments are sizes, for each element's outermost atoms, however deep those lie. Each is within a sphere whose radius is about 0.4 of its atom's shortest bond, so a change in that bond at the face changes the value by that alone.", "The cut breaks 27.4 Zr–Zr (3.23 to 3.33 Å), 11.0 Zr–Al (2.95 Å) and 5.5 Zr–Fe (2.60 Å) bonds per nm², for the two new faces together.", "The slab's two sides differ, so its energy and stress are their means, and any pair of numbers is in the order of the terminations.", "The slab is bare and stoichiometric. A learned potential (PET-OMat) chose its cut and starting positions, from which r²SCAN relaxed it, with its middle held. A reconstruction may have been missed, and no other thickness was tried.", "The remaining notes are on the crystal's structure and ground state.", "r²SCAN puts the magnetic metals Cr, Fe and Co too low in energy beside many of their compounds, so one that has been made can seem unstable, most of all where that element is among its competing phases.", "A non-collinear magnetic order, of which none was calculated, may be lower.", "r²SCAN can give a metal moments that are too large, or that the real one lacks, and can choose the wrong order."], "values": {"mean_surface_energy_J_per_m2": 1.79, "work_function_eV": [3.16, 3.55], "mean_tensile_surface_stress_averaged_over_directions_N_per_m": 1.7, "outer_atoms_move_out_from_slab_middle_A": [{"Zr": -0.15, "Fe": -0.03}, {"Zr": -0.08, "Al": -0.21}], "moment_within_spheres_of_topmost_atoms_μB": [{"Fe": 2.46}, {"Fe": 0.69}], "their_moment_within_spheres_in_the_crystal_μB": [{"Fe": 1.46}, {"Fe": 1.46}]}, "structure": {"cell": {"a": 7.952, "c": 3.332}, "sites": [["Zr", "3f", 0.3975, 0, 0], ["Zr", "3g", 0.7493, 0, 0.5], ["Fe", "1a", 0, 0, 0], ["Al", "2d", "1/3", "2/3", 0.5]], "relaxed_in": "r²SCAN", "starting_structure": "a measured one from the Crystallography Open Database", "slab": {"atoms": 72, "thickness_A": 13.3, "surface_cell": {"a": 7.95, "b": 13.78, "gamma": 90.0}}}, "ground_state": {"method": "r²SCAN", "program": "dft", "energy_above_hull_meV_per_atom": 40, "magnetic_order": "antiferromagnetic"}, "notes_on_the_results": {"notes": ["Another cut of this face gives 1.9 J/m²."]}, "run_times": {"this_property": ["The learned potential PET-OMat, first guess at the structure, which DFT may not use (18 atoms): 8 s on 4 vCPUs (Intel Xeon).", "The learned potential PET-OMat, screening and relaxations of candidate slabs, 3 runs (at most 96 atoms): from 37 s (1 face) to 95 s (8 faces) on 16 vCPUs, summing to 2.9 min.", "r²SCAN relaxation in a fixed cell, 4 runs (spin-polarised, cell with vacuum): from 2.0 min (18 atoms, 55 k-points, 6 steps) to 16 min (72 atoms, 15 k-points, 10 steps) on 16 vCPUs (AMD EPYC), summing to 31 min.", "r²SCAN single point, 5 runs (spin-polarised): from 86 s (18 atoms, 595 k-points) to 3.8 min (36 atoms, 68 k-points, cell with vacuum) on 16 vCPUs (AMD EPYC), summing to 10 min.", "r²SCAN single point, 2 runs (72 atoms, 28 k-points, spin-polarised, cell with vacuum): 4.7 to 8.0 min each on 32 vCPUs (AMD EPYC).", "Together these used 19 vCPU-hours.", "These runs were for 4 cuts of its faces together."]}}